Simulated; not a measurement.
{"formula": "Sr2Co2O5", "space_group": "Cc", "property": "the elastic constants, and the bulk, shear and Young's moduli, in a hybrid", "method": {"name": "small strains in a hybrid, starting from the crystal as relaxed in r²SCAN0", "program": "dft", "run_in": "r²SCAN0", "as_run": ["The DFT code strained the relaxed crystal in r²SCAN0. Its stresses aren't corrected for its coarse k-mesh, since we make no such correction for a magnetic insulator."], "in_general": "The crystal is strained slightly along each independent direction, in the hybrid that relaxed it and its own magnetic order. Each cell's atoms are relaxed on a coarse k-mesh, and r²SCAN's change of stress on a fine one corrects for that, except in a magnetic or correlated insulator, or where a strain nearly closes r²SCAN's gap. The moduli are Hill's means at 0 K. The DFT code relaxes the crystal and each strained cell's atoms, and gives the stresses. Our own scripts combine them and fit the constants."}, "notes": ["The DFT code strained the relaxed crystal in r²SCAN0. Its stresses aren't corrected for its coarse k-mesh, since we make no such correction for a magnetic insulator."], "values": {"bulk_modulus_in_GPa": 125, "shear_modulus_in_GPa": 59, "Young's_modulus_in_GPa": 153}, "structure": {"cell": {"a": 16.477, "b": 5.568, "c": 5.441, "beta": 109.14}, "sites": [["Sr", "4a", 0, 0.2377, 0], ["Sr", "4a", 0.2213, 0.2611, 0.2205], ["Co", "4a", 0.1132, 0.2507, 0.6165], ["Co", "4a", 0.3602, 0.1883, 0.828], ["O", "4a", 0.1047, 0.4836, 0.3691], ["O", "4a", 0.1172, 0.0126, 0.8549], ["O", "4a", 0.2505, 0.2907, 0.7636], ["O", "4a", 0.3601, 0.1143, 0.4879], ["O", "4a", 0.4679, 0.2943, 0.9838]], "relaxed_in": "r²SCAN0", "starting_structure": "a measured one from the Crystallography Open Database"}, "notes_on_the_results": {"notes": ["Elastic constants in GPa (atoms relaxed under strains of about 1%, x along a and y in the plane of a and b): C₁₁ = 194, C₁₂ = 102, C₁₃ = 84.1, C₂₂ = 193, C₂₃ = 73.4, C₃₃ = 217, C₄₄ = 58.8, C₅₅ = 60.6, C₆₆ = 68.7, C₁₅ = −13.5, C₂₅ = 10.0, C₃₅ = 1.0, C₄₆ = 4.7.", "A polycrystal, by Hill's mean: bulk modulus 125 GPa, shear modulus 59.1 GPa, Young's modulus 153 GPa, Poisson's ratio 0.30."]}, "run_times": {"this_calculation": ["r²SCAN0 relaxation in a fixed cell for the elastic constants, 9 runs (18 atoms, 32 k-points, spin-polarised): from 2.8 min (6 steps) to 6.4 min (7 steps) on 16 vCPUs, summing to 37 min."]}}